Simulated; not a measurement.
{"formula": "GdCo2SiC", "space_group": "Cmcm", "property": "Mössbauer parameters", "of": {"nucleus": "155Gd"}, "method": {"name": "r²SCAN", "program": "dft", "known_error": "In our tests its isomer shifts missed 17 measured ones by 0.02 mm/s on average, of a range of 0.7."}, "notes": ["The parameters are for atoms at rest. Velocities are for the γ ray of 86.5 keV. The coupling is eQVzz, for the ground level's tabulated quadrupole moment Q of +1270 mb (Stone, IAEA, INDC(NDS)-0833, 2021).", "The isomer shift is against a source in SmPd₃, from the density at the nucleus by a straight line that is fitted to the measured shifts of 17 sites. Thirteen of those sites are in closely related silicides, and none is in an oxide. In our tests on three metals, Vzz was 0.4 to 1.6 times the measured one.", "Spin–orbit coupling is left out, which can move the gradients at and beside Gd. In our tests it moved some heavy elements' by next to nothing, and Bi's in Bi₂Se₃ by over half.", "The gradients are those of the magnetic state, whose order, uneven filling of the orbitals or slight distortion can give a site a gradient or an asymmetry that the structure's symmetry forbids.", "The remaining notes are on the crystal's structure and ground state.", "r²SCAN can choose the wrong magnetic order in a metal."], "structure": {"cell": {"a": 3.745, "b": 10.427, "c": 6.684}, "sites": [["Gd", "4c", 0, 0.4469, 0.25], ["Co", "8f", 0, 0.1637, 0.0567], ["Si", "4c", 0, 0.7268, 0.25], ["C", "4a", 0, 0, 0]], "relaxed_in": "r²SCAN", "starting_structure": "a guess, made by putting other elements into another crystal's structure, and relaxing or resizing it with learned potentials"}, "values": {"sites": {"Gd": {"isomer_shift_mm_per_s": 0.47, "quadrupole_coupling_mm_per_s": -3.14, "Vzz_1e21_V_per_m2": -7.13, "asymmetry": 0.57, "Vzz_axis": "along a"}}}, "ground_state": {"method": "r²SCAN", "program": "dft", "energy_above_hull_meV_per_atom": 0, "magnetic_order": "antiferromagnetic"}, "notes_on_the_results": {"notes": ["No hyperfine field is given, since in our tests at Eu and Gd its contact part was 3 to 8 times the whole measured field."]}, "run_times": {"this_property": ["r²SCAN single point with electric field gradients, 2 runs (10 atoms, spin-polarised): 3.2 min (1,470 k-points) and 9.5 min (3,072 k-points) on 16 vCPUs (Intel Xeon)."]}}